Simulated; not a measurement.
{"formula": "La2Mg3Cu2Al", "space_group": "Cm", "property": "relaxed structure and formation energy", "method": {"name": "r²SCAN", "program": "dft", "known_error": "On alloys and other crystals with few anions or none in our tests, it missed measured formation enthalpies by 0.05 eV per atom and volumes by 1.5% on average. Its competing phases and elements may have used any of our builds. Put on one zero, their energies agreed within 0.13 meV per atom in nine of ten, but about one magnetic run in fifty ended in another state."}, "notes": ["A learned potential took the relaxation's first steps, and DFT finished it. No distortion of lower symmetry was looked for, except any that an order of spins or orbitals brings, so the crystal may be unstable against one.", "The hull is built from a list of measured and predicted phases of these elements, in the same method. Most of those were relaxed by a learned potential and then loosely by DFT, which in a few left the potential's cell as it was.", "In our tests the cohesive energies of 22 transition metals missed by 0.4 eV per atom on average, and a compound carries its elements' errors in proportion.", "The states at the Fermi level are averaged over about 0.1 eV.", "A label such as La1 counts that element's sites, in the structure's order.", "The formation energy is relative to double hcp La, hcp Mg, fcc Cu and fcc Al.", "Our list of phases has no other structure of this formula, so none was compared."], "structure": {"cell": {"a": 10.259, "b": 4.485, "c": 7.79, "beta": 91.06}, "sites": [["La", "2a", 0, 0, 0], ["La", "2a", 0.115, 0, 0.5151], ["Mg", "2a", 0.4013, 0, 0.3068], ["Mg", "2a", 0.406, 0, 0.7006], ["Mg", "2a", 0.7088, 0, 0.1978], ["Cu", "2a", 0.2788, 0, 0.9872], ["Cu", "2a", 0.824, 0, 0.5202], ["Al", "2a", 0.7094, 0, 0.8104]], "relaxed_in": "r²SCAN", "before_relaxation": {"source": "a calculated one from the Open Quantum Materials Database", "space_group": "Cm", "cell": {"a": 10.212, "b": 4.453, "c": 7.825, "beta": 91.03}, "sites": [["La", "2a", 0, 0, 0], ["La", "2a", 0.1164, 0, 0.5154], ["Mg", "2a", 0.4047, 0, 0.3076], ["Mg", "2a", 0.4085, 0, 0.6998], ["Mg", "2a", 0.7075, 0, 0.1978], ["Cu", "2a", 0.2821, 0, 0.9891], ["Cu", "2a", 0.8241, 0, 0.518], ["Al", "2a", 0.7077, 0, 0.8113]]}}, "values": {"formation_energy_eV_per_atom": -0.222, "energy_above_hull_meV_per_atom": 28, "cohesive_energy_eV_per_atom": 3.27, "band_gap_eV": 0.0, "states_at_fermi_level_per_eV_per_atom": 0.64, "unenhanced_sommerfeld_coefficient_mJ_per_K2_per_mol_of_atoms": 1.51, "density_g_per_cm3": 4.68, "volume_Å3_per_atom": 22.4, "magnetic_order": "none", "dimensions_of_bonding": 3, "is_polar": true, "nearest_neighbours_Å": {"Cu–Al": 2.57, "Mg–Cu": 2.61, "La–Cu": 2.86}, "neighbours": {"La1": "3 Cu (1 at 2.86 and 2 at 3.19 Å), 3 Al (1 at 3.30 and 2 at 3.46 Å), 7 Mg at 3.36 to 3.45 Å and 1 La at 3.98 Å", "La2": "3 Cu (1 at 2.99 and 2 at 3.10 Å), 8 Mg at 3.29 to 3.51 Å, 2 Al at 3.34 Å and 1 La at 3.98 Å", "Mg1": "3 Cu (1 at 2.77 and 2 at 2.91 Å), 4 Mg (1 at 3.07, 2 at 3.10 and 1 at 3.28 Å) and 5 La (1 at 3.38, 2 at 3.44 and 2 at 3.51 Å) [distorted cuboctahedron]", "Mg2": "3 Cu (1 at 2.61 and 2 at 2.77 Å), 1 Mg at 3.07 Å, 3 Al (2 at 3.15 and 1 at 3.21 Å) and 5 La (1 at 3.29, 2 at 3.36 and 2 at 3.44 Å)", "Mg3": "3 Cu (1 at 2.76 and 2 at 2.88 Å), 1 Al at 3.02 Å, 3 Mg (2 at 3.10 and 1 at 3.28 Å) and 5 La (1 at 3.39, 2 at 3.45 and 2 at 3.49 Å)", "Cu1": "4 Mg (1 at 2.61, 1 at 2.77 and 2 at 2.88 Å), 2 Al at 2.72 Å and 3 La (1 at 2.86 and 2 at 3.19 Å)", "Cu2": "1 Al at 2.57 Å, 5 Mg (1 at 2.76, 2 at 2.77 and 2 at 2.91 Å) and 3 La (1 at 2.99 and 2 at 3.10 Å)", "Al": "3 Cu (1 at 2.57 and 2 at 2.72 Å), 4 Mg (1 at 3.02, 2 at 3.15 and 1 at 3.21 Å) and 5 La (1 at 3.30, 2 at 3.34 and 2 at 3.46 Å)"}, "lowest_mixture_of_other_formulas": [{"formula": "LaMg2Cu", "space_group": "Cmcm", "share_of_atoms": 0.583, "formation_energy_eV_per_atom": -0.171, "structure_is_from": "OQMD"}, {"formula": "La2Cu5Al5", "space_group": "Pmmm", "share_of_atoms": 0.25, "formation_energy_eV_per_atom": -0.451, "structure_is_from": "Alexandria"}, {"formula": "LaMg2", "space_group": "Fd-3m", "share_of_atoms": 0.125, "formation_energy_eV_per_atom": -0.15, "structure_is_from": "the Materials Project"}, {"formula": "LaAl", "space_group": "Cmcm", "share_of_atoms": 0.042, "formation_energy_eV_per_atom": -0.466, "structure_is_from": "the Materials Project"}], "energy_above_that_mixture_meV_per_atom": 28}, "notes_on_the_results": {"notes": ["No lower state came from starting with parallel or opposed spins. The first, coarse run had moments, which died in the relaxation."]}, "run_times": {"relaxation_and_ground_state": ["The learned potential PET-MAD, first guess at the structure, which DFT may not use (8 atoms): 11 s on 4 vCPUs (AMD EPYC).", "r²SCAN single point, 8 runs (8 atoms): from 11 s (200 k-points, light settings) to 43 s (200 k-points, spin-polarised, light settings) on 4 vCPUs, summing to 3.4 min.", "r²SCAN single point, 5 runs: from 18 s (8 atoms, 540 k-points) to 31 s (16 atoms, 120 k-points, spin-polarised, light settings) on 16 vCPUs (AMD EPYC), summing to 2.2 min.", "r²SCAN relaxation, 2 runs (8 atoms, 240 k-points, spin-polarised, 5 steps): 39 to 46 s each on 16 vCPUs (AMD EPYC).", "r²SCAN single point with band energies (8 atoms, 240 k-points, bands at 377 k-points): 22 s on 16 vCPUs (AMD EPYC).", "Together these used 78 vCPU-minutes."]}}